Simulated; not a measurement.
{"formula": "Ba2LaIn2Sb4", "space_group": "C2/m", "property": "optical response and colour of a metal", "method": {"name": "r²SCAN+rVV10", "program": "dft", "known_error": "In our tests on 21 metals, its reflectance near 633 nm missed the measured one by 4 percentage points in the median, but by 19 to 28 in copper, TiN and AuAl₂, and in an earlier test by 38 in VN."}, "notes": ["The spectrum is that of independent particles, without local fields or spin–orbit coupling. The free electrons' damping isn't calculated, but taken as 0.1 eV. The transitions between bands are smeared by 0.1 eV, and their lifetimes, which would smooth peaks and dips, are left out.", "A reflectance is a flat surface's at normal incidence, and the colour is that of its mirror reflection in daylight. They and ε are means over polarisations. The film is free-standing and has that mean ε, and the sunlight is AM1.5G. The sphere is far smaller than the wavelength, and a value for a range is a mean over photon energy.", "r²SCAN+rVV10 misplaces the f levels of La, so the transitions from or to them are unreliable.", "The lowest plasmon is taken as the first energy at which ε₁ rises through zero with an ε₂ under 2, or under 5 if that zero is sharp. The strongest peak of energy loss can lie far higher. Over 8 eV ε₁ often grazes zero, so the plasmon can be many eV wide, and another zero could have counted. Its energy hasn't been tested against measurement."], "values": {"unscreened_plasma_energy_of_free_electrons_eV": 2.13, "least_unscreened_plasma_energy_over_polarisations_eV": 1.24, "polarisation_of_plasmon_and_onset": "in the direction in which the crystal conducts best", "lowest_plasmon_eV": 11.15, "interband_onset_eV": null, "reflectance_percent": {"450 nm": 45, "550 nm": 41, "633 nm": 38, "650 nm": 38}, "permittivity_at_633_nm": {"ε1": 12, "ε2": 9.7}, "interband_ε2": {"0.5 eV": 9.6, "0.75 eV": 8.5, "1 eV": 9.0, "1.25 eV": 8.0, "1.5 eV": 8.9, "2 eV": 9.8, "3 eV": 16, "5 eV": 8.2}, "colour_CIELAB": {"L*": 70, "a*": -2, "b*": -5, "C*": 5}, "sunlight_absorbed_by_an_opaque_piece_percent": 60, "daylight_through_a_10_nm_film_percent": 32, "width_of_hyperbolic_range_eV": 0.0, "absorption_of_a_small_sphere_in_water_um2_per_um3": {"400 to 700 nm": 9.7, "700 to 1350 nm": 4.5}, "mean_interband_ε2_from_800_to_2500_nm": 8.7}, "structure": {"cell": {"a": 16.926, "b": 4.784, "c": 8.197, "beta": 109.47}, "sites": [["Ba", "4i", 0.1277, 0, 0.5701], ["La", "2a", 0, 0, 0], ["In", "4i", 0.3293, 0, 0.0058], ["Sb", "4i", 0.2087, 0, 0.2088], ["Sb", "4i", 0.4898, 0, 0.2654]], "relaxed_in": "r²SCAN+rVV10", "starting_structure": "a calculated one from the Alexandria database"}, "ground_state": {"method": "r²SCAN+rVV10", "program": "dft", "energy_above_hull_meV_per_atom": 54, "magnetic_order": "none"}, "notes_on_the_results": {"notes": ["The free electrons' plasma energy is 2.13 eV (2.8 along b, 2.0 at 6° from a and 1.2 nearly perpendicular to the ab plane). The plasmon is given for light polarised in the direction in which the crystal conducts best. That polarisation's ε₁ first rises through zero at 0.74 eV, but with an ε₂ of 11 that is too damped to count as a plasmon. The lowest zero that is sharp, or has little loss, is the plasmon at 11.15 eV.", "Up to 8 eV, the mean ε₂ of the transitions between bands has a local peak of 16 at 2.8 eV. For light polarised in the direction in which the crystal conducts best, the ε₂ of the transitions between bands is already over 1 at 0.3 eV, the lowest energy that is looked at, so no onset is given. A clear window, in which it stays under 1 just above the plasmon, is looked for only where the plasmon lies under 5 eV.", "At 633 nm, depending on the polarisation, the reflectance runs from 35 to 41%, a contrast of 6 points.", "The absorption of a small sphere of it in water has no strong, clear peak between 0.5 and 5 eV, but rises to 67 μm² per μm³ by 5 eV. The sphere's plasmon needs ε₁ near −3.5 and a small ε₂.", "From 3.55 eV to 4.05 eV, ε₁ is negative for one polarisation and positive for another, and that is the widest of several such stretches. But to count as hyperbolic it has to be larger in size than ε₂ in both, and no such range is 0.05 eV wide. Within that stretch it comes nearest at 3.71 eV, where ε is −2.6 + 14i along b and 2.2 + 12i along a."]}, "run_times": {"this_property": ["r²SCAN+rVV10 single point with independent-particle optics (9 atoms, 192 k-points, 96-point k-mesh for the optics, 165 bands, k·p interpolation between the k-points): 55 s on 16 vCPUs (AMD EPYC)."]}}